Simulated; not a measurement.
{"property": "adsorption energy", "adsorbate": "SiMe3(NMe2)", "adsorbate_name": "(dimethylamino)trimethylsilane", "adsorbate_formula": "C5H15NSi", "surface": "bare tetragonal SrTiO₃(001), TiO₂-ended", "series": ["Adsorption of SiMe3(NMe2) on bare TiO₂ and SrTiO₃, changing the form and face"], "definition": "The energy of the slab with one adsorbate, less those of the relaxed clean slab and the free adsorbate, so that a negative one means binding. It has no zero-point, thermal or spin–orbit term.", "method": "Plane-wave PAW DFT, with a dipole correction and Gaussian smearing of 0.01 eV, extrapolated to none. r²SCAN+rVV10 relaxed the slabs at a cutoff of 570 eV with a shifted 2×2 mesh. rev-vdW-DF2, RPBE-D3, HSE06-D3 and ωB97M-V are self-consistent single points on those structures, at 510 eV (570 for ωB97M-V). D3 is the dftd3 library's, with zero damping for RPBE and Becke–Johnson damping for HSE06. The free adsorbate is in a box, at Γ, relaxed from a conformer that the learned potential OrbMol chose. The DFT code's cutoffs are the middle of a smooth edge, and its single points have its search for lower electronic states. The slab's runs have no spin, and that with the adsorbate was tested for a magnetic state.", "slab": "The slab was cut from the bulk crystal, with 5 planes, of which the lowest 2 are held. Its back is bare and relaxed. Its cell has 24 Ti, 64 O and 16 Sr, and one adsorbate on one side, which is 0.83 per nm².", "search": "The learned potential PET-MAD with D3 and another learned potential proposed poses from 240 starts and 48 further moves. DFT took a few steps in 11 trials, and went on to relax 4. The search was for the whole molecule, and didn't look for its reactions, whose products may lie much lower. Starts were put in contact, so a barrier may lie between the gas and a structure here.", "known_errors": "Against 25 measured energies of small molecules on bare MgO, TiO₂ and ZnO, r²SCAN+rVV10 passed our check. It missed them by 0.12 eV on average (20% of their mean), always binding too strongly, and changes between like cases by 0.08 eV (23%). The other methods' errors in the energies were 9% in rev-vdW-DF2, 17% in RPBE-D3, 24% in HSE06-D3 and 19% in ωB97M-V. None of those adsorbates had Si, so this case counts as unchecked. In 76 adsorptions of molecules on silicon and, less often, its oxide and nitride, mostly weak ones, the mean differences from our values corrected to CCSD(T) were 8% (0.05 eV) for r²SCAN+rVV10, 10% for rev-vdW-DF2, 12% for ωB97M-V, 15% for RPBE-D3 and 17% for HSE06-D3. In 70 random cases, two searches that were at least as thorough as this one differed by over 0.05 eV in five (by up to 1.2 eV, or about 50%), and in a sixth only one of them found a minimum with the molecule whole. So a lower structure is missed in a few per cent or more. In 25 cases, 1.3 to 2 times the area moved the energy by 0.02 eV on average (1%), and 0.19 at most. In 27 cases on nine crystalline faces, a slab half as thick again moved it by 0.01 eV on average (1%) and 0.08 at most, but on rutile TiO₂(110) the thickness moved it by up to 0.3 eV (12%).", "notes": ["This slab is the plain cut of the crystal's low-temperature form, and leaves out any reconstruction of the real face.", "Relaxed again without the adsorbate, the slab ended 0.02 eV below its first form in r²SCAN+rVV10, and the energies count from that lower one."], "adsorption_energy_eV": {"r²SCAN+rVV10": -1.61, "rev-vdW-DF2": -1.38, "RPBE-D3": -1.66, "HSE06-D3": -1.81, "ωB97M-V": -1.74}, "agreement": "The 5 functionals agree on the sign. They span 0.43 eV, or 27% of r²SCAN+rVV10's value.", "lower_product_from_another_start": {"about": "So in r²SCAN+rVV10 the whole adsorbate is at best metastable. The barrier to this wasn't calculated and may be high, and other products may lie lower.", "binding": "It is split into C4H12NSi (bonded to the surface's O and Ti) and CH3 (bonded to the surface's Ti). Within the adsorbate 1 Si–C bond opened.", "energy_from_the_same_zero_eV": {"r²SCAN+rVV10": -1.64, "rev-vdW-DF2": -1.31, "RPBE-D3": -1.58, "HSE06-D3": -1.97, "ωB97M-V": -1.9}}, "log10_of_the_desorption_rate_per_s": {"about": "Only an estimate, which takes the binding energy for the barrier. Its prefactor of 1e16 per second is assumed, and could be off by two or three powers of ten. Each 0.1 eV of error in the energy is about another, and r²SCAN+rVV10 mostly binds too strongly, so the true rate is probably higher, and may lie outside the range. A reaction may come first.", "150 °C": {"r²SCAN+rVV10": -3, "range_over_the_functionals": [-6, 0]}, "300 °C": {"r²SCAN+rVV10": 2, "range_over_the_functionals": [0, 4]}}, "in_r²SCAN+rVV10": {"geometry": {"about": "A bond here is a distance within 0.4 Å of the sum of two covalent radii, or 0.3 Å with H.", "binding": "Its N is bonded to 1 Ti of the surface.", "bonds_to_the_surface": {"adsorbate N (which had bonds to 2 C and 1 Si) to surface Ti (which had bonds to 5 O)": {"ang": [2.3], "bond_index_ICOBI": [0.33]}}, "height_of_its_lowest_N_over_the_outermost_O_and_Ti_ang": 2.35, "its_most_changed_bonds_free_and_adsorbed_ang": {"Si–N": [[1.735, 1.81]], "C–N": [[1.449, 1.485], [1.449, 1.484]], "C–H": [[1.102, 1.091], [1.102, 1.091], [1.096, 1.088], [1.096, 1.088]]}, "angles_free_and_adsorbed_deg": {"at its bonded N": [[111.6, 120.0, 120.1], [108.2, 110.2, 110.3]]}, "largest_move_in_the_slab_but_for_H_ang": {"Ti": 0.19}, "shortest_distance_to_its_periodic_images_ang": 5.77}, "parts_of_the_energy_eV": {"straining_the_slab": 0.23, "straining_the_adsorbate": 0.2, "between_its_periodic_images_without_the_slab": 0.0, "joining_the_two_in_those_shapes": -2.04}, "rVV10's_term_within_the_whole_eV": -0.56, "bader_charges_e": {"net_on_the_adsorbate's_atoms": 0.07, "at_its_closest_bonds_before_and_after": {"adsorbate N (which had bonds to 2 C and 1 Si)": [-1.51, -1.46], "surface Ti (which had bonds to 5 O)": [2.29, 2.31]}}, "dipole_of_the_free_adsorbate_debye": 0.21, "shift_of_the_vacuum_level_on_adsorption_eV": -0.6, "other_relaxed_structures": [{"binding": "Its H is near enough to the surface's Ti for a long or partial bond.", "closest_bonds": ["adsorbate H (which had bonds to 1 C) to surface Ti (which had bonds to 5 O), 2.32 Å"], "energy_from_the_same_zero_eV": -0.84}], "structure": {"about": "In Å, from the slab's nearest atom, with z along the outward normal.", "cell_ang": [[11.005, 0.0, 0.0], [0.0, 11.005, 0.0], [0.0, 0.0, 29.0]], "adsorbate": ["Si 0.85 -0.78 3.22", "C 0.38 -2.54 2.83", "H 0.18 -2.70 1.78", "H 1.20 -3.21 3.12", "H -0.49 -2.84 3.41", "C 2.62 -0.34 2.85", "H 3.28 -1.18 3.11", "H 2.95 0.52 3.44", "H 2.78 -0.12 1.79", "C 0.54 -0.47 5.05", "H 0.77 0.55 5.35", "H 1.20 -1.13 5.62", "H -0.48 -0.70 5.34", "C -1.64 0.07 2.60", "N -0.22 0.32 2.26", "C 0.09 1.74 2.58", "H -1.86 0.39 3.62", "H -1.87 -0.99 2.50", "H -2.29 0.61 1.90", "H -0.21 1.98 3.61", "H -0.44 2.40 1.89", "H 1.15 1.93 2.47"], "nearest_atoms_of_the_slab": ["Ti 0.00 0.00 0.00", "O -1.39 1.54 -0.14", "O 4.13 -1.22 -0.06", "O 1.37 -1.24 -0.03", "O 1.39 -3.99 -0.08", "O 1.41 1.52 -0.09", "O -1.37 -1.24 -0.07", "O -1.37 -3.97 -0.05", "O -4.12 1.52 -0.05", "O 4.14 1.53 -0.06", "O -1.39 4.28 -0.04", "Ti -2.76 2.79 -0.17", "Ti 2.76 2.78 -0.16", "O 1.36 4.26 -0.04", "Ti 2.77 -2.74 -0.16", "O -4.12 -1.23 -0.03", "Ti -2.77 -2.74 -0.16", "Ti 5.51 0.02 -0.15", "Ti 0.00 -5.49 -0.15", "Sr -0.01 -2.68 -1.89", "Sr 2.73 0.06 -1.89", "Sr 0.00 2.77 -1.90", "Sr -2.72 0.05 -1.89"]}}, "orbital_levels_from_the_vacuum_eV": {"about": "A thin slab's edges differ from a thick crystal's, and may be those of either face. An empty level within 1.2 eV of the vacuum is left out.", "r²SCAN+rVV10": {"free_adsorbate": {"highest_filled": -4.97}, "clean_slab_on_the_mesh": {"highest_filled": -5.65, "lowest_empty": -3.75}, "with_the_adsorbate_on_the_mesh": {"highest_filled": -5.04, "lowest_empty": -3.15, "shares_of_those_on_the_adsorbate": [0.0, 0.0]}}, "HSE06": {"free_adsorbate": {"highest_filled": -5.67}, "clean_slab_on_the_mesh": {"highest_filled": -6.31, "lowest_empty": -3.27}, "with_the_adsorbate_on_the_mesh": {"highest_filled": -5.73, "lowest_empty": -2.68, "shares_of_those_on_the_adsorbate": [0.0, 0.0]}}}, "runs_below": "They are those on the slab with its adsorbate, and any that ran out of memory. The references' had like inputs, and are left out with their warnings. The first steps were stopped after six on purpose, which the DFT code can call a failure.", "run_times": ["relaxations with a learned potential, and not DFT (126 atoms): 23 s on one shared H100.", "search for poses with the learned potential PET-MAD-S 1.6.0 and D3 (126 atoms): 1,910 s on 16 vCPUs (AMD EPYC).", "r²SCAN+rVV10 first steps from several poses in the DFT code, 4 runs (126 atoms): 208 to 1,273 s each on 8 vCPUs (AMD EPYC, Intel Xeon).", "r²SCAN+rVV10 relaxation, 4 runs (126 atoms): 243 to 970 s each on 8 vCPUs (AMD EPYC, Intel Xeon).", "r²SCAN+rVV10 single point, 3 runs (126 atoms): 260 to 601 s each on 16 vCPUs (AMD EPYC, Intel Xeon).", "rev-vdW-DF2 and RPBE single points, 2 runs (126 atoms): 89 to 91 s each on 8 vCPUs (AMD EPYC).", "HSE06 single point, 2 runs (126 atoms): 729 to 753 s each on 16 vCPUs (AMD EPYC).", "ωB97M-V single point, 2 runs (126 atoms): 2,584 to 3,119 s each on 16 vCPUs (AMD EPYC).", "run in the DFT code that needed more memory, 2 runs: 613 to 744 s each on 8 vCPUs (AMD EPYC, Intel Xeon)."]}